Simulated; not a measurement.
{"formula": "V2P", "space_group": "Pnma", "property": "phonon spectrum", "method": {"name": "harmonic phonons by finite displacements in r²SCAN", "program": "The DFT code for the forces and phonopy 4.13 for the interpolation, with our own scripts for the force constants and sums", "known_error": "In our tests on crystals that r²SCAN makes metals without moments, the entropy at 298 K was typically 2% from the measured one and at worst 13% too low (13 crystals), the highest optical frequency at Γ, without any longitudinal shift, typically 4% and at worst 14% (14), and the zone's boundary wasn't tested."}, "notes": ["The force constants are from frozen waves at 9 distinct wavevectors, on a superlattice that is at least 13 Å across.", "The electrons are smeared by 0.15 eV, which weakens any anomaly that comes from the Fermi surface.", "The sums over the modes are given whether or not the crystal survives to each temperature, and leave out anharmonicity, thermal expansion and the electrons' part.", "The k-points can move a metal's low modes far: in our tests a denser mesh raised one by half in one metal, and made a large imaginary one real in another.", "An instability that the Fermi surface causes between the calculated wavevectors could be missed, as could a weak one to a uniform strain.", "The Debye temperature is that of a Debye spectrum with the same mean frequency, and can lie far from the usual one, which rests on the sound waves.", "The dispersion's lines are in the reciprocal axes of the conventional cell, and run from Γ up to the wave that doubles the primitive cell. A point with * is interpolated, which is least sure for the lowest branches, and can make a real mode imaginary.", "Wavevectors q are in the reciprocal axes of the conventional cell."], "caution": "The crystal's structure or ground state is in some doubt; see the notes after the results.", "structure": {"cell": {"a": 6.128, "b": 3.264, "c": 7.526}, "sites": [["V", "4c", 0.0425, 0.25, 0.168], ["V", "4c", 0.1393, 0.25, 0.5584], ["P", "4c", 0.251, 0.25, 0.8581]], "relaxed_in": "r²SCAN", "starting_structure": "a calculated one from the Materials Project"}, "values": {"has_imaginary_modes": false, "highest_frequency_cm-1": 508, "optical_frequencies_at_gamma_cm-1": [145, 153, 169, 170, 178, 178, 183, 195, 203, 205, 223, 236, 236, 238, 239, 252, 263, 269, 280, 312, 342, 356, 357, 360, 373, 394, 405, 412, 414, 427, 466, 501, 508], "frequencies_at_zone_boundary_cm-1": {"q = (0, 0, 1/2)": [88, 88, 102, 102, 154, 154, 170, 170, 195, 195, 200, 200, 213, 213, 226, 226, 251, 251, 258, 258, 285, 285, 297, 297, 347, 347, 371, 371, 397, 397, 415, 415, 468, 468, 494, 494], "q = (1/2, 0, 0)": [102, 102, 125, 125, 156, 156, 165, 165, 179, 179, 190, 190, 206, 206, 216, 216, 248, 248, 249, 249, 288, 288, 326, 326, 353, 353, 362, 362, 404, 404, 413, 413, 442, 442, 502, 502], "q = (1/2, 0, 1/2)": [115, 115, 149, 149, 150, 150, 152, 152, 186, 186, 193, 193, 216, 216, 224, 224, 248, 248, 274, 274, 274, 274, 301, 301, 337, 337, 365, 365, 406, 406, 412, 412, 470, 470, 488, 488], "q = (0, 1/2, 1/2)": [135, 135, 167, 167, 176, 176, 188, 188, 192, 192, 203, 203, 207, 207, 216, 216, 241, 241, 269, 269, 281, 281, 302, 302, 324, 324, 357, 357, 435, 435, 444, 444, 472, 472, 478, 478], "q = (0, 1/2, 0)": [137, 137, 160, 160, 177, 177, 184, 184, 191, 191, 200, 200, 203, 203, 220, 220, 251, 251, 270, 270, 283, 283, 307, 307, 325, 325, 357, 357, 430, 430, 444, 444, 473, 473, 478, 478], "q = (1/2, 1/2, 0)": [146, 146, 146, 146, 173, 173, 173, 173, 190, 190, 190, 190, 205, 205, 205, 205, 256, 256, 256, 256, 296, 296, 296, 296, 341, 341, 341, 341, 436, 436, 436, 436, 476, 476, 476, 476], "q = (1/2, 1/2, 1/2)": [147, 147, 147, 147, 177, 177, 177, 177, 189, 189, 189, 189, 204, 204, 204, 204, 254, 254, 254, 254, 292, 292, 292, 292, 340, 340, 340, 340, 438, 438, 438, 438, 476, 476, 476, 476]}, "dispersion_cm-1": {"(ζ, 0, 0)": {"ζ = 0": [0, 0, 0, 145, 153, 169, 170, 178, 178, 183, 195, 203, 205, 223, 236, 236, 238, 239, 252, 263, 269, 280, 312, 342, 356, 357, 360, 373, 394, 405, 412, 414, 427, 466, 501, 508], "ζ = 1/4*": [52, 66, 98, 145, 151, 158, 168, 169, 174, 182, 183, 200, 213, 215, 226, 233, 239, 242, 254, 261, 273, 288, 314, 343, 345, 360, 362, 369, 397, 407, 413, 413, 430, 459, 501, 506], "ζ = 1/2": [102, 102, 125, 125, 156, 156, 165, 165, 179, 179, 190, 190, 206, 206, 216, 216, 248, 248, 249, 249, 288, 288, 326, 326, 353, 353, 362, 362, 404, 404, 413, 413, 442, 442, 502, 502]}, "(0, ζ, 0)": {"ζ = 0": [0, 0, 0, 145, 153, 169, 170, 178, 178, 183, 195, 203, 205, 223, 236, 236, 238, 239, 252, 263, 269, 280, 312, 342, 356, 357, 360, 373, 394, 405, 412, 414, 427, 466, 501, 508], "ζ = 1/4*": [116, 122, 138, 152, 171, 171, 176, 181, 193, 196, 201, 204, 212, 219, 222, 227, 239, 243, 258, 268, 272, 280, 298, 335, 335, 342, 353, 360, 409, 425, 426, 430, 453, 468, 491, 492], "ζ = 1/2": [137, 137, 160, 160, 177, 177, 184, 184, 191, 191, 200, 200, 203, 203, 220, 220, 251, 251, 270, 270, 283, 283, 307, 307, 325, 325, 357, 357, 430, 430, 444, 444, 473, 473, 478, 478]}, "(0, 0, ζ)": {"ζ = 0": [0, 0, 0, 145, 153, 169, 170, 178, 178, 183, 195, 203, 205, 223, 236, 236, 238, 239, 252, 263, 269, 280, 312, 342, 356, 357, 360, 373, 394, 405, 412, 414, 427, 466, 501, 508], "ζ = 1/4*": [46, 53, 88, 125, 144, 158, 167, 183, 188, 194, 200, 201, 204, 224, 224, 228, 245, 251, 252, 262, 275, 282, 305, 319, 351, 352, 365, 374, 394, 401, 414, 415, 442, 476, 491, 506], "ζ = 1/2": [88, 88, 102, 102, 154, 154, 170, 170, 195, 195, 200, 200, 213, 213, 226, 226, 251, 251, 258, 258, 285, 285, 297, 297, 347, 347, 371, 371, 397, 397, 415, 415, 468, 468, 494, 494]}}, "density_of_states": {"bin_width_cm-1": 40, "percent_of_modes": [0, 1, 2, 9, 19, 14, 12, 9, 10, 2, 10, 7, 4]}, "mean_frequency_cm-1": 278, "mean_frequency_by_element_cm-1": {"V": 240, "P": 354}, "debye_temperature_of_the_mean_frequency_K": 534, "widest_gap_cm-1": 20, "branch_groups": [{"branches": 28, "range_cm-1": [0, 374], "kinetic_energy_percent": {"V": 78, "P": 22}}, {"branches": 8, "range_cm-1": [394, 508], "kinetic_energy_percent": {"P": 73, "V": 27}}], "zero_point_energy_meV_per_atom": 51.8, "vibrational_free_energy_meV_per_atom": {"50 K": 52, "100 K": 50, "200 K": 41, "298 K": 23, "600 K": -73, "1000 K": -256}, "vibrational_entropy_J_per_K_mol_atoms": {"50 K": 0.7, "100 K": 4.4, "200 K": 13.9, "298 K": 21.7, "600 K": 37.7, "1000 K": 50.1}, "isochoric_heat_capacity_J_per_K_mol_atoms": {"50 K": 2.2, "100 K": 9.2, "200 K": 17.9, "298 K": 21.2, "600 K": 23.9, "1000 K": 24.6}, "isochoric_specific_heat_at_298_K_J_per_g_K": 0.479, "mean_on_site_force_constant_N_per_m": {"V": 198, "P": 251}, "rms_displacement_along_one_axis_at_298_K_Å": {"V": 0.064, "P": 0.062}, "rms_displacement_along_one_axis_at_0_K_Å": {"V": 0.04, "P": 0.043}, "rms_displacement_by_axis_at_298_K_Å": {"V": {"a": 0.063, "b": 0.065, "c": 0.063}, "P": {"a": 0.063, "b": 0.058, "c": 0.064}}}, "ground_state": {"method": "r²SCAN", "program": "dft", "energy_above_hull_meV_per_atom": 0, "magnetic_order": "none"}, "notes_on_the_results": {"notes": ["The zone's boundary is listed only where a wave doubles the cell. The softest mode there has 76% of its kinetic energy on V and 24% on P, and moves the atoms mostly along a.", "The remaining notes are on the crystal's structure and ground state.", "Learned potentials relaxed some other structures of this formula and put them higher, and DFT didn't calculate them, so one may still be lower."]}, "run_times": {"this_property": ["r²SCAN single point, 69 runs: from 14 s (12 atoms, 720 k-points) to 4.9 min (48 atoms, 180 k-points) on 16 vCPUs, summing to 2.2 h.", "phonopy, phonon spectrum and thermal properties from given force constants (12 atoms): 2 s on 4 vCPUs (AMD EPYC).", "phonopy, phonon density of states from given force constants (12 atoms): 2 s on 4 vCPUs (AMD EPYC).", "phonopy, phonon dispersion from given force constants (12 atoms): 2 s on 4 vCPUs (AMD EPYC).", "Together these used 36 vCPU-hours."]}}